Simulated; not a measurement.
{"formula": "RbBa2Ni2F9", "space_group": "R3m", "property": "band gap", "method": {"name": "HSE06, without phonons or spin–orbit coupling", "program": "dft", "known_error": "In our tests on 44 magnetic insulators of 3d metals, HSE06 missed the measured gap, mostly an edge of absorption, by 0.7 eV on average, and was usually too wide."}, "notes": ["Excitations within a partly filled d shell can absorb light far below this gap.", "Coordinates of k are in the reciprocal axes of the conventional cell.", "The remaining notes are on the crystal's structure and ground state.", "r²SCAN+U can choose the wrong magnetic order, or give one to a crystal that really has none."], "values": {"band_gap_eV": 6.4, "gap_type": "direct", "valence_top_at": "zone-boundary point k = (0.5, 0, 0.5)", "conduction_bottom_at": "zone-boundary point k = (0.5, 0, 0.5)", "least_direct_gap_eV": 6.4, "sizes_of_the_largest_moments_within_atomic_spheres_μB": {"Ni": 1.74}}, "structure": {"cell": {"a": 5.787, "c": 20.94}, "sites": [["Rb", "3a", 0, 0, 0], ["Ba", "3a", 0, 0, 0.2152], ["Ba", "3a", 0, 0, 0.421], ["Ni", "3a", 0, 0, 0.6072], ["Ni", "3a", 0, 0, 0.8243], ["F", "9b", 0.1622, 0.8378, 0.5457], ["F", "9b", 0.1628, 0.8372, 0.3195], ["F", "9b", 0.1685, 0.8315, 0.7773]], "relaxed_in": "r²SCAN+U (U = 2.4 eV on Ni)", "starting_structure": "a calculated one from the Alexandria database"}, "ground_state": {"method": "r²SCAN+U", "program": "dft", "energy_above_hull_meV_per_atom": 3, "band_gap_eV": 5.26, "magnetic_order": "ferrimagnetic"}, "notes_on_the_results": {"notes": ["Both edges belong to the spin of the negative moments.", "The valence bands are as high at a point near k = (0.2, 0.4, 1), to within 0.01 eV.", "The remaining notes are on the crystal's structure and ground state.", "Its opposed Ni moments are equal, as in an antiferromagnet, and it counts as ferrimagnetic only because no symmetry relates their sites."]}, "run_times": {"this_property": ["HSE06 single point with band energies (14 atoms, 25 k-points, bands at 3 k-points, spin-polarised): 38 s on 16 vCPUs (Intel Xeon)."]}}